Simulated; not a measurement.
{"formula": "AgBiS2", "space_group": "R-3m", "property": "point defect", "of": {"defect": "Bi on S's site"}, "method": {"name": "r²SCAN supercell at one k-point, searched from several starting structures in PBEsol, corrected for its size, and set against HSE06's band edges", "program": "VASP 6.6.1, with our DFT code for the band edges and the permittivity, and pydefect 0.10.1 for the correction"}, "notes": ["Charges from +3 to −1 were calculated, in a supercell of 48 atoms whose images lie 10.5 Å apart. There, at one mean-value k-point, away from Γ, VASP relaxed 16 defect structures with PBEsol, and then, with r²SCAN, the best at each charge that the defect held. A relaxation stops, often at its first step in the second functional, once it is predicted to gain under 4 meV more in the first or 8 meV in the second, and that gain is counted. One that runs out of steps may have up to 50 meV left. The size correction (after Kumagai and Oba) uses a static permittivity of 34 to 116 by axis.", "Only the nearest neighbours are listed, so longer bonds may be left out.", "The remaining notes are on the crystal's structure and ground state.", "A measured crystal that otherwise matches it is reported with a distortion to a lower symmetry, which the calculated one lacks.", "A real form can lie above another if it is made at high pressure or temperature. DFT can also misrank two forms, as r²SCAN puts rutile above anatase, and hcp Co above bcc.", "r²SCAN puts Cu's and Ag's filled d levels too high, so such a compound's gap is typically 0.6 to 1.1 eV too narrow, and can close.", "With spin–orbit coupling a gap in r²SCAN is usually too narrow, so it needn't be nearer the real one than the gap without."], "caution": "Some of these results are doubtful; see the notes after them.", "structure": {"cell": {"a": 4.027, "c": 19.014}, "sites": [["Ag", "3a", 0, 0, 0], ["Bi", "3b", 0, 0, 0.5], ["S", "6c", 0, 0, 0.2524]], "relaxed_in": "r²SCAN", "starting_structure": "a measured one from the Crystallography Open Database"}, "values": {"host_band_gap_eV": 1.11, "stable_charges": [3, -1], "further_charges_may_be_stable": true, "transition_levels": [{"charges": "+3/-1", "above_valence_band_eV": 0.34, "below_conduction_band_eV": 0.77}], "formation_energy_with_fermi_level_at_valence_band_top_eV": {"+3": 1.18, "+2": 1.61, "0": 2.51, "-1": 2.53}, "formation_energy_with_fermi_level_in_mid_gap_eV": 1.98, "growth_for_these_energies": {"favours_the_defect": "most", "chemical_potentials_from_elements_at_0_K_eV": {"Bi": -0.52, "S": -0.38}, "in_equilibrium_with": ["the phases into which the crystal would decompose, in its place", "elemental Ag", "solid Ag₂S from the Materials Project", "solid AgBi₃S₅ from the Materials Project"]}, "opposite_growth": {"chemical_potentials_from_elements_at_0_K_eV": {"Bi": -1.03, "S": -0.04}, "in_equilibrium_with": ["the phases into which the crystal would decompose, in its place", "solid Ag₂S from the Materials Project", "solid AgBi₃S₅ from the Materials Project", "solid AgS₂ (structure by analogy)"], "adds_to_formation_energy_eV": 0.85}}, "ground_state": {"method": "r²SCAN", "program": "our DFT code", "energy_above_hull_meV_per_atom": 10, "magnetic_order": "none"}, "notes_on_the_results": {"notes": ["Aligned by the mean electrostatic potential, HSE06's valence-band top lies 0.33 eV below r²SCAN's, and its conduction-band bottom level with r²SCAN's, whose gap is 0.77 eV with the supercell's settings. These values leave out spin–orbit coupling, which narrows the ground state's gap by 0.42 eV. Unless it is said below, a deep level stays put while those edges move, so its depth changes by that edge's shift.", "The level (+3/−1) takes more than one electron at once (negative U), and there the charge +2 lies 0.09 eV higher, +1 lies 0.67 eV higher and 0 lies 0.31 eV higher.", "At a charge of −1, it has 3 Ag at 2.86 Å and 3 Bi at 3.08 to 3.11 Å, where S had 3 Ag at 2.79 Å and 3 Bi at 2.84 Å, and lies 0.4 Å off the site. At a charge of +3, it has 2 S at 2.71 to 3.30 Å, 3 Ag at 2.79 to 2.92 Å and 1 Bi at 3.31 Å, where S had 3 Ag at 2.79 Å and 3 Bi at 2.84 Å (of which 2 Bi are now 3.53 to 3.64 Å away), and lies 0.9 Å off the site, and one Ag atom has moved 0.7 Å away from the defect's site.", "These energies put the crystal 8 meV per atom above its competing phases of other formulas, which is within the functional's error, so it is taken as level with them, which narrows the chemical potentials' range or fixes them.", "These numbers aren't settled, and are only for information. With the Fermi level at the valence-band top, the formation energy came out at 2.52 eV at a charge of +1.", "The remaining notes are on the crystal's structure and ground state.", "The crystal's relaxation began in space group P-3m1 with 12 atoms in the primitive cell, and ended within 0.03 Å of the higher symmetry of space group R-3m.", "The crystal lies 10 meV per atom above another structure of this formula, one from our own calculations in space group P3_121."], "on_the_method": {"known_error": "This sort of defect wasn't checked systematically, but donors' levels deeper than 0.1 eV were 0.4 eV from measured ones on average, and anion vacancies' 0.6 eV; formation energies were 0.5 eV off for Schottky and Frenkel pairs, nearly all in halides, and a like calculation of neutral oxygen vacancies was 0.8 eV off."}}, "run_times": {"this_property": ["Our DFT code, r²SCAN single point (4 atoms, 108 k-points): 5 s on 4 vCPUs (AMD EPYC).", "Our DFT code, HSE06 single point with band energies (4 atoms, 196 k-points, bands at 6 k-points): 70 s on 16 vCPUs (AMD EPYC).", "Our DFT code, HSE06 single point (4 atoms, 196 k-points): 15 s on 16 vCPUs (AMD EPYC).", "Our DFT code, r²SCAN single point with band energies (4 atoms, 196 k-points, bands at 4 k-points): 6 s on 4 vCPUs (AMD EPYC).", "Our DFT code, r²SCAN DFPT Γ-point phonons, permittivity and Born charges with their ground state (4 atoms, 196 k-points, 784-point k-mesh for the density and further k-points of its own for the field's response): 71 s on 4 vCPUs (AMD EPYC).", "Our DFT code, r²SCAN DFPT Γ-point phonons with their ground state (4 atoms, 864 k-points): 16 s on 16 vCPUs (AMD EPYC).", "pydefect, finite-size charge corrections, 17 runs: 2 to 3 s each on 4 vCPUs, summing to 36 s.", "Its runs, timed or not, include those on the perfect crystal, and any on an element, but not those behind its hull of competing phases."]}}